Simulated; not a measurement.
{"property": "core-level binding energies and their shifts (XPS)", "surface": "bare α-Al₂O₃(0001)", "species": "Ti(OiPr)4 (tetraisopropoxotitanium), adsorbed whole. Its Ti is bonded to 3 O of the surface; 3 of its O are each bonded to 1 Al of the surface.", "structure_from": "r²SCAN+rVV10 in our DFT code relaxed it, after a search with a learned potential. It's the lowest structure found in which the adsorbate stays whole, and its reactions, which may lead lower, weren't searched for. In that functional it lies at -5.33 eV from the clean slab and the free adsorbate.", "series": ["Core levels after adsorption of compounds of Ti on bare α-Al₂O₃(0001), changing the ligands", "Core levels after adsorption of Ti(OiPr)4 on bare oxides, changing the oxide", "Core levels after adsorption of Ti(OiPr)4 on α-Al₂O₃(0001), changing how the surface is ended"], "slab": "The slab was cut from the bulk crystal, with 4 Al–O₃–Al layers, of which the lowest is held. Its back is bare and relaxed. Here its cell has 56 Al, 88 O, Ti, 12 C and 28 H in all, on 1.37 nm², which makes 0.73 of the added species per nm².", "definition": "A binding energy is the energy that takes one electron out of that atom's core shell, with the other electrons relaxed and the nuclei held, as in the main line of an X-ray photoelectron spectrum (XPS). It counts from the clean face's vacuum level, with the substrate's own lines held where they are on the clean face, as spectra are aligned in practice. A measured spectrum counts from the sample's Fermi level, and so lies several eV lower, so it's the distances between the lines here, the substrate's included, that compare with one. A shift is this line less the other, so that a positive one is a higher binding energy. Its initial-state part is the change in the depth of the shell's Kohn–Sham level without a hole, and its final-state part is the rest, which is negative where the hole is better screened. Satellites, multiplets and vibrations are left out.", "method": "Plane-wave PAW DFT in VASP 6.6.1, in r²SCAN, HSE06 and PBEsol, all on that one structure, with a cutoff of 450 eV, real-space projectors, Gaussian smearing of 0.05 eV, the Γ point, and the Coulomb kernel cut off across the vacuum. The PAW files are Al_GW, O, Ti_sv, C and H. Each energy is the difference of two self-consistent total energies, with and without the hole (ΔSCF). The hole is spherical and has no spin, and the rest of the core is frozen. The runs have no spin. The electron leaves the slab. Our own classical correction turns the thin slab, with a hole in every cell, into a thick solid with one hole. It treats the hole as a charge in a layered dielectric (after Komsa and Pasquarello, Phys. Rev. Lett. 110, 095505, 2013), whose permittivity is the slab's own answer to a field in r²SCAN. With a hole the bands' fillings are held, with few or no empty bands, so VASP's warnings of too few bands and of their order are expected. The energy is minimised until a step gains under 3 meV, or for at most 16 steps (twice, if those still gain over 30), in PBEsol from the ground state's orbitals, and then in each other functional from the last one's. That aims at the state which grows out of the ground state, though where the hole pulls an empty level down, electrons can drift into it. Charges are Bader's, from critic2, and count the hole's own. They're only a rough guide to a shift, since a hole makes its atom's basin swell, and the border between two atoms of one element moves easily. So a species' gain of Bader electrons overstates what the hole draws from the slab, most of all where its atom is bonded to the surface. A bond here is a distance within about 0.4 Å of the sum of two covalent radii.", "scale": "The calculation gives only differences, so each functional is made to match one measured line of each element, which no shift depends on: Ti 2p3/2 at 453.8 eV from the Fermi level in titanium (as given by the X-Ray Data Booklet), with HSE06 made to match r²SCAN on TiCl4 gas instead; O 1s at 539.9 eV in H2O gas (as given by Ozaki et al., 2016); C 1s at 290.84 eV in CH4 gas (as given by Wang and Chong, 2025); Al 2p3/2 at 72.7 eV from the Fermi level in aluminium (as given by Preobrajenski et al., 2021), with HSE06 made to match r²SCAN on AlCl3 gas instead. ", "known_errors": "Our lab check was on OH, water and small molecules on oxides, half of them on TiO₂. r²SCAN missed 14 measured shifts between two lines of one element in one sample by 0.30 eV on average, or 11% of their mean size (HSE06 by 0.31 eV and PBEsol by 0.29 eV), and by 1.1 at most, and had the right sign in 14 of the 14 of 0.2 eV or more. It missed 4 distances between lines of unlike elements by 0.34 eV on average, or 0.16% (HSE06 by 0.26 eV and PBEsol by 0.53 eV), and by 0.5 at most. That met our own marks. It had no case like this one, with such a species on this sort of substrate, so these values' errors may be larger. A transition metal's own line in a compound is less sure: r²SCAN missed 6 measured shifts of Ti, Cr, Fe and Co between gases by 0.45 eV on average, or 18% (HSE06 by 0.30 eV). The scale of Ti and Al is set in a metallic crystal, and carries over to other materials less well. On such scales r²SCAN's binding energies of gases were off from measurements by -0.1 to +0.1 eV for Sn, -1.2 to -0.3 eV for Ti, -1.1 to -0.3 eV for Cr, +0.3 to +0.4 eV for Fe and +0.2 to +0.9 eV for Co (at most 0.3%), and no other element was tested. A distance between such a line and another element's has that error too, and shifts between like compounds should be surer. On the molecules by which we chose the PAW files, r²SCAN's shifts differed on average from those of all-electron PySCF, whose whole core relaxes, by 0.09 eV for Ti (3%; 3 molecules; 0.10 eV in the final-state part alone), 0.03 eV for O (2%; 8 molecules; 0.05 eV in the final-state part alone), 0.05 eV for C (1%; 10 molecules; 0.03 eV in the final-state part alone) and 0.15 eV for Al (6%; 6 molecules; 0.09 eV in the final-state part alone). In tests on a few insulators and semiconductors, a line moved by 0.03 eV on average and 0.16 at most with the holes twice as far apart, at the same coverage (21 holes, in PBEsol); by 0.03 eV on average and 0.10 at most with a thicker slab (9 holes, in PBEsol); by 0.01 eV on average and 0.08 at most with a finer k-mesh (15 holes, in PBEsol); by 0.03 eV on average and 0.13 at most with a cutoff of 600 eV and exact projectors (9 holes, in r²SCAN). Between our thin slabs of one compound, the distance of the substrate's own lines from each other varies by up to about 0.4 eV (0.7 in SrTiO₃). No shift of a surface species from a free molecule was checked against measurements, and such a one also has the error of the face's vacuum level. The lines are for this coverage, and include the field of the species in the other cells. In three PBEsol tests outside metals, a quarter of the coverage moved a line by 0.14 to 0.37 eV, or 14 to 27% of the species' change to the vacuum level. A line also depends on its structure: bonds 0.02 Å shorter moved one molecule's Hf 4f by 0.22 eV.", "substrate": {"about": "Its own lines are of a hole on one atom near the clean slab's middle, which is only 3 Å under its outermost atoms, moved by their initial-state shifts to the mean of that element's atoms there.", "binding_energy_eV": {"Al 2p3/2": {"r²SCAN": 78.69, "HSE06": 78.57, "PBEsol": 78.47}, "O 1s": {"r²SCAN": 535.34, "HSE06": 535.24, "PBEsol": 535.46}}, "electronic_permittivity_in_the_slab's_middle_in_r²SCAN": 3.2, "change_of_the_vacuum_level_from_the_clean_face's_in_r²SCAN_eV": -0.88}, "lines": [{"line": "Ti 2p3/2", "atom": "Ti1", "which_is": "Ti in Ti(OiPr)4, bonded to 4 O, and to 3 O of the surface", "atoms_like_it_with_itself": 1, "bond_lengths_ang": {"O": [1.81, 2.01, 2.07, 2.11], "surface O": [2.16, 2.3, 2.31]}, "height_over_the_clean_face's_outermost_heavy_atom_ang": 1.7, "doubt": "Its energy was slow to settle, probably as electrons drifted into a level that the hole pulls down. So every functional's value may include some or all of that transfer, and a measured line may be split, or lie higher. ", "binding_energy_eV": {"r²SCAN": 463.42, "HSE06": 463.79, "PBEsol": 462.99}, "shifts": [{"from": "free Ti(OiPr)4's Ti bonded to 4 O", "eV": {"r²SCAN": 1.12, "HSE06": 1.31, "PBEsol": 1.02}, "initial-state_part_in_r²SCAN_eV": 2.8, "final-state_part_in_r²SCAN_eV": -1.68}], "in_r²SCAN": {"bader_charge_without_and_with_the_hole_e": [2.3, 2.04], "species'_gain_of_bader_electrons_with_the_hole": 0.5, "correction_for_the_hole's_images_already_included_eV": 2.5}}, {"line": "O 1s", "atom": "O2", "which_is": "O in Ti(OiPr)4, bonded to C and Ti, and to Al of the surface", "atoms_like_it_with_itself": 3, "bond_lengths_ang": {"C": [1.44], "Ti": [2.07], "surface Al": [1.79]}, "height_over_the_clean_face's_outermost_heavy_atom_ang": 1.9, "binding_energy_eV": {"r²SCAN": 536.91, "HSE06": 536.93, "PBEsol": 537.02}, "shifts": [{"from": "the substrate's own line", "eV": {"r²SCAN": 1.58, "HSE06": 1.69, "PBEsol": 1.56}, "initial-state_part_in_r²SCAN_eV": 1.78, "final-state_part_in_r²SCAN_eV": -0.2}, {"from": "free Ti(OiPr)4's O bonded to C and Ti", "eV": {"r²SCAN": 0.59, "HSE06": 0.59, "PBEsol": 0.59}, "initial-state_part_in_r²SCAN_eV": 1.27, "final-state_part_in_r²SCAN_eV": -0.68}], "in_r²SCAN": {"bader_charge_without_and_with_the_hole_e": [-1.29, -0.78], "species'_gain_of_bader_electrons_with_the_hole": 0.18, "range_of_the_like_atoms'_initial-state_shifts_from_this_one_eV": [-0.17, 0.19], "correction_for_the_hole's_images_already_included_eV": 2.54}}, {"line": "C 1s", "atom": "C3", "which_is": "C in Ti(OiPr)4, bonded to H, O and 2 C", "atoms_like_it_with_itself": 4, "bond_lengths_ang": {"H": [1.09], "O": [1.44], "C": [1.52, 1.52]}, "height_over_the_clean_face's_outermost_heavy_atom_ang": 3.0, "binding_energy_eV": {"r²SCAN": 291.51, "HSE06": 291.57, "PBEsol": 291.53}, "shifts": [{"from": "free Ti(OiPr)4's C bonded to H, O and 2 C", "eV": {"r²SCAN": -0.24, "HSE06": -0.25, "PBEsol": -0.26}, "initial-state_part_in_r²SCAN_eV": 0.64, "final-state_part_in_r²SCAN_eV": -0.88}], "in_r²SCAN": {"bader_charge_without_and_with_the_hole_e": [0.49, -0.59], "species'_gain_of_bader_electrons_with_the_hole": 0.15, "range_of_the_like_atoms'_initial-state_shifts_from_this_one_eV": [-0.13, 0.34], "correction_for_the_hole's_images_already_included_eV": 2.6}}, {"line": "O 1s", "atom": "O4", "which_is": "O in Ti(OiPr)4, bonded to C and Ti", "atoms_like_it_with_itself": 1, "bond_lengths_ang": {"C": [1.42], "Ti": [1.81]}, "height_over_the_clean_face's_outermost_heavy_atom_ang": 3.5, "binding_energy_eV": {"r²SCAN": 536.21, "HSE06": 536.23, "PBEsol": 536.36}, "shifts": [{"from": "the substrate's own line", "eV": {"r²SCAN": 0.87, "HSE06": 0.99, "PBEsol": 0.89}, "initial-state_part_in_r²SCAN_eV": 1.57, "final-state_part_in_r²SCAN_eV": -0.7}, {"from": "free Ti(OiPr)4's O bonded to C and Ti", "eV": {"PBEsol": -0.08}, "initial-state_part_in_r²SCAN_eV": 1.06, "final-state_part_in_r²SCAN_eV": -1.17}], "in_r²SCAN": {"bader_charge_without_and_with_the_hole_e": [-1.09, -0.69], "species'_gain_of_bader_electrons_with_the_hole": 0.28, "correction_for_the_hole's_images_already_included_eV": 2.61}}, {"line": "C 1s", "atom": "C5", "which_is": "C in Ti(OiPr)4, bonded to 3 H and C", "atoms_like_it_with_itself": 8, "bond_lengths_ang": {"H": [1.09, 1.09, 1.09], "C": [1.51]}, "height_over_the_clean_face's_outermost_heavy_atom_ang": 3.2, "binding_energy_eV": {"r²SCAN": 289.95, "HSE06": 289.96, "PBEsol": 289.92}, "shifts": [{"from": "free Ti(OiPr)4's C bonded to 3 H and C", "eV": {"r²SCAN": -0.2, "HSE06": -0.21, "PBEsol": -0.24}, "initial-state_part_in_r²SCAN_eV": 0.6, "final-state_part_in_r²SCAN_eV": -0.8}], "in_r²SCAN": {"bader_charge_without_and_with_the_hole_e": [-0.01, -1.11], "species'_gain_of_bader_electrons_with_the_hole": 0.13, "range_of_the_like_atoms'_initial-state_shifts_from_this_one_eV": [-0.19, 0.41], "correction_for_the_hole's_images_already_included_eV": 2.63}}, {"line": "O 1s", "atom": "O6", "which_is": "surface O bonded to 3 Al, and to Ti of the species", "atoms_like_it_with_itself": 3, "bond_lengths_ang": {"Al": [1.77, 1.84, 1.95], "species Ti": [2.3]}, "height_over_the_clean_face's_outermost_heavy_atom_ang": -0.1, "binding_energy_eV": {"r²SCAN": 535.66, "HSE06": 535.64, "PBEsol": 535.77}, "shifts": [{"from": "the substrate's own line", "eV": {"r²SCAN": 0.32, "HSE06": 0.4, "PBEsol": 0.31}, "initial-state_part_in_r²SCAN_eV": 0.42, "final-state_part_in_r²SCAN_eV": -0.1}], "in_r²SCAN": {"bader_charge_without_and_with_the_hole_e": [-1.6, -0.94], "range_of_the_like_atoms'_initial-state_shifts_from_this_one_eV": [-0.07, 0.3], "correction_for_the_hole's_images_already_included_eV": 2.38}}, {"line": "Al 2p3/2", "atom": "Al7", "which_is": "surface Al bonded to 3 O, and to O of the species", "atoms_like_it_with_itself": 3, "bond_lengths_ang": {"O": [1.71, 1.72, 1.78], "species O": [1.81]}, "height_over_the_clean_face's_outermost_heavy_atom_ang": 0.3, "binding_energy_eV": {"r²SCAN": 78.4, "HSE06": 78.36, "PBEsol": 78.27}, "shifts": [{"from": "the substrate's own line", "eV": {"r²SCAN": -0.29, "HSE06": -0.21, "PBEsol": -0.2}, "initial-state_part_in_r²SCAN_eV": -0.5, "final-state_part_in_r²SCAN_eV": 0.21}], "in_r²SCAN": {"bader_charge_without_and_with_the_hole_e": [2.47, 2.96], "range_of_the_like_atoms'_initial-state_shifts_from_this_one_eV": [0.07], "correction_for_the_hole's_images_already_included_eV": 2.4}}], "agreement_of_the_functionals": {"shifts_whose_sign_they_agree_on": 8, "shifts_whose_sign_they_disagree_on": 0, "other_shifts_within_0.1_eV_of_zero_in_one_or_more": 1, "their_mean_span": "0.09 eV, or 16% of the shifts' mean size"}, "clean_face's_top_atoms'_binding_energies_in_r²SCAN_eV": ["Al bonded to 3 O, 0.0 Å deep: 79.04", "O bonded to 3 Al, 0.1 Å deep: 535.48", "Al bonded to 6 O, 1.0 Å deep: 78.19", "Al bonded to 6 O, 1.3 Å deep: 78.65"], "structure": {"about": "In Å, with z along the outward normal. The atoms with lines are numbered, and the rest of the species and the slab's nearest atoms follow.", "cell_ang": [[12.576, 0.0, 0.0], [-6.288, 10.891, 0.0], [0.0, 0.0, 24.0]], "atoms": ["Ti1 0.00 0.00 0.00", "O2 1.99 0.49 0.28", "C3 2.68 1.15 1.36", "O4 0.06 0.15 1.81", "C5 1.67 -2.58 1.56", "O6 -1.13 -0.92 -1.77", "Al7 -1.82 1.98 -1.31", "C 0.40 0.12 4.19", "C -0.35 0.75 3.02", "C -0.17 2.26 3.00", "H 0.27 -0.96 4.22", "H 1.47 0.34 4.13", "H 0.03 0.54 5.13", "H -1.41 0.53 3.16", "H 0.88 2.53 3.06", "H -0.60 2.69 2.09", "H -0.69 2.70 3.86", "C 0.25 -2.95 1.19", "C -0.68 -3.14 2.36", "O -0.33 -1.97 0.29", "H 2.26 -2.41 0.66", "H 1.70 -1.68 2.18", "H 2.12 -3.41 2.12", "H 0.29 -3.88 0.60", "H -1.67 -3.45 2.02", "H -0.29 -3.92 3.03", "H -0.78 -2.22 2.93", "C 2.74 2.65 1.14", "C 4.08 0.54 1.48", "H 3.12 3.14 2.04", "H 3.38 2.90 0.30", "H 1.74 3.04 0.94", "H 2.11 0.91 2.26", "H 4.69 0.78 0.61", "H 4.03 -0.54 1.59", "H 4.57 0.96 2.37", "C -3.40 1.99 1.90", "C -3.04 0.92 0.89", "C -3.16 -0.51 1.39", "O -1.72 1.19 0.30", "H -4.46 1.89 2.15", "H -3.24 2.98 1.47", "H -2.83 1.92 2.83", "H -3.74 1.02 0.06", "H -4.18 -0.66 1.77", "H -3.01 -1.21 0.57", "H -2.46 -0.74 2.19", "O -3.06 1.00 -1.97", "O -2.05 3.62 -1.78", "Al -0.84 -2.61 -1.34", "O -0.17 1.38 -1.65", "Al 2.68 0.47 -1.37", "Al -2.67 -0.55 -2.71", "Al 0.01 -0.07 -3.10", "O 1.33 -0.59 -1.80", "O 2.45 2.08 -1.90", "O -3.78 -1.65 -1.80", "O 0.66 -3.24 -1.89", "O -1.55 0.38 -3.99", "O 4.23 -0.12 -1.82", "O 3.29 -2.54 -1.79", "O 3.39 4.55 -1.81", "O 5.00 2.50 -1.80", "O -5.66 0.57 -1.82", "O -2.38 -2.01 -3.94", "O 0.41 -1.65 -3.99", "O -4.70 2.97 -1.80", "O -2.13 -3.66 -1.78", "Al -3.56 4.07 -2.66", "O -0.26 -5.65 -1.79", "O -0.48 2.98 -3.91"]}, "run_times": ["the ground state of a slab in VASP, in PBEsol and then r²SCAN and then HSE06, with its answer to a field (185 atoms): 3,931 s on 16 vCPUs (Intel Xeon).", "a core hole of a slab in VASP, in PBEsol and then r²SCAN and then HSE06, 7 runs (185 atoms): 1,123 to 2,357 s each on 16 vCPUs (AMD EPYC, Intel Xeon)."]}